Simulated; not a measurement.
{"formula": "RbCd(CO3)F", "space_group": "P-6c2", "property": "orbital make-up of the electronic states", "method": {"name": "r²SCAN, with Löwdin's projections of the states", "program": "our DFT code", "known_error": "In our tests on 61 crystals, our DFT code and VASP agreed within 0.05 eV on a centre and 1 point on a share nine times in ten, but another choice of orbitals often changes a share by 10 to 60% of itself, and typically moves a centre by 0.1 eV, or by 0.3 for an early metal's d and 0.7 for a metal's p."}, "notes": ["Our DFT code projects the states on free atoms' orbitals, made orthogonal by Löwdin's method, and our own script averages over energy, so counts and shares are approximate.", "A shell's centre is the mean energy of the middle 80% of its filled states, over all its element's atoms, and its marks are the means around their 10% and 90% points. Its count includes its share of the bonds, so a formally empty shell has one too.", "What a shell has below the lowest energy that is counted, as in the 2s bands of N, O and F, is left out, so its count can be short.", "In our tests against measurement (in arXiv:1505.05245 and arXiv:2007.11150), r²SCAN put the d states of Zn and Cd 1.6 to 3.2 eV too high.", "Energies are from the valence-band top, and states are counted down to −12 eV, or −17 for Rb 4p and Cd 4d. A shell may have gaps between its marks, so its centre is a mean and needn't be a level. Weight in a distant band can pull a mark far out, and the centre too.", "The shares of the highest filled and the lowest empty state are means over any states that are degenerate with them. Those within 0.3 eV can differ, since a flatter band nearby can outweigh that state.", "These states are calculated without spin–orbit coupling, which would split Rb 4p.", "The remaining notes are on the crystal's structure and ground state.", "The gap in r²SCAN is typically 20 to 30% too narrow, by our tests."], "caution": "Some of these results are doubtful; see the notes after them.", "values": {"filled_shells": {"Rb 4p": {"electrons_per_atom": 6.0, "centre_eV": -8.47, "lower_mark_eV": -8.8, "upper_mark_eV": -7.5}, "Cd 4d": {"electrons_per_atom": 10.0, "centre_eV": -6.13, "lower_mark_eV": -7.1, "upper_mark_eV": -4.4}, "C 2p": {"electrons_per_atom": 1.4, "centre_eV": -5.55, "lower_mark_eV": -6.9, "upper_mark_eV": -5.0}, "O 2p": {"electrons_per_atom": 4.9, "centre_eV": -2.93, "lower_mark_eV": -7.3, "upper_mark_eV": -0.5}, "F 2p": {"electrons_per_atom": 5.8, "centre_eV": -2.42, "lower_mark_eV": -4.2, "upper_mark_eV": -1.6}}, "shares_within_0.3_eV_of_the_valence_band_top_percent": {"O 2p": 90, "Cd 4d": 4, "F 2p": 4, "the rest": 2}, "shares_within_0.3_eV_of_the_conduction_band_bottom_percent": {"O 2p": 8, "F 2p": 1, "the rest": 91}, "shares_of_the_highest_filled_state_percent": {"O 2p": 77, "F 2p": 15, "Cd 4d": 6, "the rest": 1}, "shares_of_the_lowest_empty_state_percent": {"O 2p": 7, "the rest": 92}}, "structure": {"cell": {"a": 5.215, "c": 9.093}, "sites": [["Rb", "2a", 0, 0, 0], ["Cd", "2d", "1/3", "2/3", 0.25], ["C", "2f", "2/3", "1/3", 0.25], ["O", "6k", 0.3952, 0.1231, 0.25], ["F", "2c", "1/3", "2/3", 0]], "relaxed_in": "r²SCAN", "starting_structure": "a measured one from the Crystallography Open Database"}, "ground_state": {"method": "r²SCAN", "program": "our DFT code", "energy_above_hull_meV_per_atom": 0, "magnetic_order": "none"}, "notes_on_the_results": {"notes": ["The highest energy at which Rb 4p holds most of the states is −8.34 eV, with no empty range between that and the next filled states.", "The rest of the states lies in shells that aren't named, such as most elements' outer s, or in no orbital, as between the atoms. At the conduction-band bottom it is so large that the named shells are a poor description. Most metals' empty p shells aren't projected on, so their neighbours' counts and shares take in part of that weight."]}, "run_times": {"this_property": ["Our DFT code, r²SCAN single point with density of states (14 atoms, 108 k-points, 864-point k-mesh for the density of states): 16 s on 16 vCPUs (AMD EPYC)."]}}